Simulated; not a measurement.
{"formula": "Zr6MnGa2", "space_group": "P-62m", "property": "Bader charges", "method": {"name": "r²SCAN, with Bader's analysis of the density", "program": "our DFT code", "known_error": "In our tests on over 100 crystals, our DFT code's and VASP's mean charges of an element differed by 0.01 e in the median, and by about 0.3 e at most, in perchlorates, where our DFT code's match a calculation with all the electrons."}, "notes": ["Sites are numbered by element in the order of the structure's list, and are given only where an element's atoms differ by 0.05 e or more.", "A Bader charge is not an oxidation state: in a salt it's usually smaller, and in an alloy it also counts how the atoms share the space.", "Our own script averages the atoms' charges, and gives any maximum of the density on a bond between two like atoms of a non-metal or metalloid to those atoms.", "Electrons between the atoms, as in an electride, count as an atom's unless the density has a maximum there.", "The remaining notes are on the crystal's structure and ground state.", "r²SCAN can give a metal moments that are too large, or that the real one lacks, and can choose the wrong order."], "structure": {"cell": {"a": 7.762, "c": 3.492}, "sites": [["Zr", "3f", 0.4011, 0, 0], ["Zr", "3g", 0.7473, 0, 0.5], ["Mn", "1a", 0, 0, 0], ["Ga", "2d", "1/3", "2/3", 0.5]], "relaxed_in": "r²SCAN", "starting_structure": "a calculated one from the Alexandria database"}, "values": {"mean_charges_e": {"Zr": 0.89, "Mn": -1.92, "Ga": -1.72}, "charges_of_unlike_sites_e": {"Zr1": 0.99, "Zr2": 0.8}, "mean_basin_volumes_Å3": {"Zr": 18.3, "Mn": 22.1, "Ga": 25.2}}, "ground_state": {"method": "r²SCAN", "program": "our DFT code", "energy_above_hull_meV_per_atom": 57, "magnetic_order": "antiferromagnetic"}, "run_times": {"this_property": ["Our DFT code, r²SCAN single point with Bader charges (18 atoms, 336 k-points, spin-polarised): 2.4 min on 16 vCPUs (AMD EPYC)."]}}